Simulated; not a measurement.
{"formula": "La2Ni4PtAs3", "space_group": "P-4m2", "property": "relaxed structure and formation energy", "method": {"name": "r²SCAN", "program": "dft", "known_error": "On compounds other than oxides and halides in our tests, it missed measured formation enthalpies by 0.06 eV per atom and volumes by 1.6% on average. Its competing phases and elements may have used any of our builds. Put on one zero, their energies agreed within 0.13 meV per atom in nine of ten, but about one magnetic run in fifty ended in another state."}, "notes": ["A learned potential took the relaxation's first steps, and DFT finished it. No distortion of lower symmetry was looked for, except any that an order of spins or orbitals brings, so the crystal may be unstable against one.", "The values with spin–orbit coupling rest on a further run, with no atom moved. All the others leave it out.", "The hull is built from a list of measured and predicted phases of these elements, in the same method. Most of those were relaxed by a learned potential and then loosely by DFT, which in a few left the potential's cell as it was.", "In our tests the cohesive energies of 22 transition metals missed by 0.4 eV per atom on average, and a compound carries its elements' errors in proportion.", "The states at the Fermi level are averaged over about 0.1 eV.", "A label such as Ni1 counts that element's sites, in the structure's order.", "The formation energy is relative to double hcp La, ferromagnetic fcc Ni, fcc Pt and black As (not its usual form).", "Our list of phases has no other structure of this formula, so none was compared."], "values": {"formation_energy_eV_per_atom": -0.83, "energy_above_hull_meV_per_atom": 79, "cohesive_energy_eV_per_atom": 4.91, "band_gap_eV": 0.0, "states_at_fermi_level_per_eV_per_atom": 0.71, "unenhanced_sommerfeld_coefficient_mJ_per_K2_per_mol_of_atoms": 1.67, "density_g_per_cm3": 9.06, "volume_Å3_per_atom": 17.09, "magnetic_order": "none", "formation_energy_with_spin_orbit_eV_per_atom": -0.825, "band_gap_with_spin_orbit_eV": 0.0, "states_at_fermi_level_with_spin_orbit_per_eV_per_atom": 0.72, "dimensions_of_bonding": 3, "is_polar": false, "nearest_neighbours_Å": {"Ni–As": 2.35, "Ni–Pt": 2.46, "La–Ni": 3.19}, "neighbours": {"La": "8 Ni at 3.19 Å, 6 As (4 at 3.20 and 2 at 3.22 Å) and 2 Pt at 3.22 Å [LaAs₆ trigonal prism; 1 more As at 3.61 Å]", "Ni1 and Ni2": "4 As at 2.42 Å, 4 Ni at 2.97 Å and 4 La at 3.19 Å [NiAs₄ tetrahedron, angles 104 to 120°]", "Ni3": "3 As (1 at 2.35 and 2 at 2.46 Å), 2 Pt at 2.46 Å and 4 La at 3.19 Å", "Pt": "4 Ni at 2.46 Å, 4 As at 2.97 Å and 4 La at 3.22 Å", "As1": "4 Ni at 2.46 Å, 4 Pt at 2.97 Å and 4 La at 3.22 Å", "As2": "5 Ni (1 at 2.35 and 4 at 2.42 Å) and 4 La at 3.20 Å"}, "lowest_mixture_of_other_formulas": [{"formula": "LaNi5As3", "space_group": "Cmcm", "share_of_atoms": 0.45, "formation_energy_eV_per_atom": -0.63, "structure_is_by_analogy": true}, {"formula": "La5Pt2As5", "space_group": "P-3m1", "share_of_atoms": 0.2, "formation_energy_eV_per_atom": -1.656, "structure_is_from": "our own calculations"}, {"formula": "LaPtAs", "space_group": "P6_3/mmc", "share_of_atoms": 0.2, "formation_energy_eV_per_atom": -1.473, "structure_is_by_analogy": true}, {"formula": "Ni", "share_of_atoms": 0.15}], "energy_above_that_mixture_meV_per_atom": 79}, "structure": {"cell": {"a": 4.201, "c": 9.682}, "sites": [["La", "2g", 0, 0.5, 0.248], ["Ni", "1a", 0, 0, 0], ["Ni", "1b", 0.5, 0.5, 0], ["Ni", "2g", 0, 0.5, 0.6324], ["Pt", "1c", 0.5, 0.5, 0.5], ["As", "1d", 0, 0, 0.5], ["As", "2g", 0, 0.5, 0.8754]], "relaxed_in": "r²SCAN", "before_relaxation": {"source": "a calculated one from the Alexandria database", "space_group": "P-4m2", "cell": {"a": 4.202, "c": 9.844}, "sites": [["La", "2g", 0, 0.5, 0.2485], ["Ni", "1a", 0, 0, 0], ["Ni", "1b", 0.5, 0.5, 0], ["Ni", "2g", 0, 0.5, 0.6357], ["Pt", "1c", 0.5, 0.5, 0.5], ["As", "1d", 0, 0, 0.5], ["As", "2g", 0, 0.5, 0.8749]]}}, "notes_on_the_results": {"notes": ["Through its 6 As, La shares faces with 2 La, edges with 2 La, 9 Ni and 2 Pt, and corners with 8 La (La–As–La 125 to 136°), 10 Ni and 4 Pt. Through their 4 As, Ni1 and Ni2 each share edges with 4 La and 4 Ni, and corners with 8 La and 8 Ni (Ni–As–Ni 120°). Through its 3 As, Ni3 shares edges with 5 La and 2 Pt, and corners with 2 La, 10 Ni (Ni–As–Ni 106 to 120°) and 4 Pt. Through its 4 As, Pt shares edges with 4 La, 4 Ni and 4 Pt, and corners with 8 La, 8 Ni and 4 Pt (Pt–As–Pt 180°).", "The LaNi₅As₃ in the mixture lies 20 meV per atom below a measured form, which is in space group Pnma (COD 7222508).", "No lower state came from starting with parallel or opposed spins."]}, "run_times": {"relaxation_and_ground_state": ["The learned potential PET-OMat, first guess at the structure, which DFT may not use (10 atoms): 11 s on 4 vCPUs (AMD EPYC).", "r²SCAN single point, 12 runs: from 13 s (10 atoms, 196 k-points, light settings) to 61 s (20 atoms, 98 k-points, spin-polarised, light settings) on 4 vCPUs (AMD EPYC), summing to 5.5 min.", "r²SCAN single point (20 atoms, 128 k-points, spin-polarised, light settings): 26 s on 16 vCPUs (AMD EPYC).", "r²SCAN relaxation (10 atoms, 256 k-points, 5 steps): 13 s on 16 vCPUs (AMD EPYC).", "r²SCAN single point with band energies (10 atoms, 256 k-points, bands at 144 k-points): 15 s on 16 vCPUs (AMD EPYC).", "r²SCAN single point with density of states (10 atoms, 147 k-points, 1,176-point k-mesh for the density of states): 26 s on 4 vCPUs (AMD EPYC).", "r²SCAN+SOC single point with density of states (10 atoms, 147 k-points, 1,176-point k-mesh for the density of states): 44 s on 16 vCPUs (AMD EPYC).", "Together these used 51 vCPU-minutes."]}}